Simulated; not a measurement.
{"formula": "Pd2NbAl", "space_group": "P4/mmm", "property": "Raman spectrum", "method": {"name": "harmonic modes at Γ, from force constants by perturbation theory in r²SCAN", "program": "The DFT code, with our own scripts for the modes and their symmetries", "known_error": "In our tests on 8 metals, half of 23 measured Raman lines were met within 2.1%, but three were 13 to 15% off."}, "notes": ["The lines' areas aren't calculated.", "The k-points can move a metal's low modes far: in our tests a denser mesh raised one by half in one metal, and made a large imaginary one real in another."], "caution": "Some of these results are doubtful; see the notes after them.", "structure": {"cell": {"a": 2.867, "c": 7.341}, "sites": [["Pd", "2g", 0, 0, 0.2815], ["Nb", "1c", 0.5, 0.5, 0], ["Al", "1d", 0.5, 0.5, 0.5]], "relaxed_in": "r²SCAN", "starting_structure": "a calculated one from the Alexandria database"}, "values": {"lines_allowed_by_symmetry": 2, "strongest_line_cm-1": null, "strongest_line_percent_of_area": null, "strongest_line_efficiency_1e-9_per_cm_per_sr": null, "total_efficiency_1e-9_per_cm_per_sr": null, "lines": [{"frequency_cm-1": 115, "symmetry": "Eg", "kinetic_energy_and_motion": "Pd 100%"}, {"frequency_cm-1": 145, "symmetry": "A1g", "kinetic_energy_and_motion": "Pd 100%"}], "optical_modes_by_where_symmetry_allows_them": {"Raman": "A1g + Eg", "infrared": "2A2u + 2Eu"}}, "ground_state": {"method": "r²SCAN", "program": "dft", "energy_above_hull_meV_per_atom": 13, "magnetic_order": "none"}, "notes_on_the_results": {"notes": ["In r²SCAN the crystal has no gap, so any laser would be in resonance.", "A separate calculation of its harmonic spectrum, by frozen waves, found no imaginary mode at its own wavevectors."]}, "run_times": {"this_property": ["r²SCAN DFPT Γ-point phonons with their ground state (4 atoms, 3,380 k-points): 2.0 min on 16 vCPUs (AMD EPYC)."]}}